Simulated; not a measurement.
{"formula": "CaSn3(P2O7)2", "space_group": "P2_1/c", "property": "refractive index and optical absorption", "method": {"name": "r²SCAN by independent particles, moved to HSE06's gap, without excitons, local fields, phonons or spin–orbit coupling", "program": "dft", "known_error": "In our tests on 54 crystals with direct gaps over 1.2 eV, it missed the refractive index measured below the gap by 3% on average, while Abbe numbers were about a quarter too high, and absorption near the edge was often only half the measured."}, "notes": ["Local fields, which are strong in a molecule or a molecular ion, would lower the index most along its bonds, and can halve the birefringence.", "The onsets share the error of HSE06's gap. In our tests on 31 oxides and halides of Zn, Cd, Ga, In, Ge, Sn or Sb, HSE06's gap was nearly always narrower than the measured one, by 0.55 eV on average.", "Coordinates of k are in the reciprocal axes of the conventional cell.", "The remaining notes are on the crystal's structure and ground state.", "The gap in r²SCAN is typically 20 to 30% too narrow, by our tests."], "structure": {"cell": {"a": 8.81, "b": 7.165, "c": 10.234, "beta": 104.92}, "sites": [["Ca", "2a", 0, 0, 0], ["Sn", "2b", 0.5, 0, 0], ["Sn", "4e", 0.2909, 0.1288, 0.4654], ["P", "4e", 0.067, 0.0597, 0.6842], ["P", "4e", 0.3071, 0.7214, 0.1795], ["O", "4e", 0.1179, 0.0935, 0.8345], ["O", "4e", 0.1107, 0.5503, 0.8675], ["O", "4e", 0.1348, 0.2023, 0.6014], ["O", "4e", 0.1285, 0.6424, 0.156], ["O", "4e", 0.2782, 0.5914, 0.6072], ["O", "4e", 0.3878, 0.5806, 0.1062], ["O", "4e", 0.3869, 0.7273, 0.3281]], "relaxed_in": "r²SCAN", "starting_structure": "a calculated one from the Alexandria database"}, "values": {"refractive_index_at_long_wavelengths": 1.94, "electronic_permittivity": 3.78, "refractive_index_at_589_nm": 2.07, "refractive_index_at_589_nm_by_polarisation": {"at 5° from c": 1.86, "nearly perpendicular to the bc plane": 2.06, "along b": 2.26}, "birefringence_at_long_wavelengths": 0.238, "birefringence_at_589_nm": 0.398, "abbe_number": 7.3, "onset_of_direct_absorption_at_1_per_μm_eV": 3.1, "onset_above_band_gap_eV": 0.02, "onset_of_direct_absorption_at_10_per_μm_eV": 3.17, "direct_absorption_at_589_nm_per_μm": 0, "efficiency_of_an_ideal_solar_cell_0.5_μm_thick_by_direct_absorption_percent": 3.3}, "ground_state": {"method": "r²SCAN", "program": "dft", "energy_above_hull_meV_per_atom": 67, "magnetic_order": "none"}, "notes_on_the_results": {"notes": ["Every transition is moved up by 0.61 eV, which makes the least direct gap 3.09 eV, as in HSE06. That is also its band gap.", "The transition across r²SCAN's least direct gap, at the zone-boundary point k = (0.5, 0, 0), is weak: its Kane energy 2|p|²/m is 0.73 eV, as a mean over polarisations. The first transition at that point whose mean Kane energy is 1 eV or more lies 0.13 eV higher. But absorption is strong just above that gap, so the transition across the least direct gap doesn't describe the edge.", "Some polarisation reaches 1 per μm at 3.09 eV, and at 3.40 eV all of them do, a spread of 0.31 eV. The first polarisation lies perpendicular to the bc plane and the last at 10° from c, 80° apart.", "Up to 10 eV, the mean ε₂, smoothed by 0.1 eV, has peaks of 6.8 at 3.3 eV, 1.1 at 4.6 eV, 1.5 at 5.5 eV and 3.6 at 7.3 eV.", "Sunlight (AM1.5G) offers 1.4 mA/cm² above the band gap of 3.09 eV, of which a film 500 nm thick on a mirror, with no reflection at its front, absorbs 1.3. With only the radiative loss of a perfect absorber with that gap, a film's efficiency would be 3.3%."]}, "run_times": {"this_property": ["HSE06 single point with band energies (44 atoms, 18 k-points, bands at 7 k-points): 2.1 min on 32 vCPUs (Intel Xeon).", "r²SCAN single point with independent-particle optics (44 atoms, 36 k-points, 18-point k-mesh for the optics, 299 bands, k·p interpolation between the k-points): 73 s on 16 vCPUs (Intel Xeon).", "r²SCAN single point with independent-particle optics (44 atoms, 36 k-points, 1 k-point for the optics, 73 empty bands): 34 s on 16 vCPUs (Intel Xeon).", "Together these used 97 vCPU-minutes."]}}